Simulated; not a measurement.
{"formula": "ScBi", "space_group": "Fm-3m", "property": "vacancy", "of": {"defect": "Bi vacancy", "charge": 0}, "method": {"name": "r²SCAN+rVV10 supercell, relaxed in a fixed cell", "program": "dft", "known_error": "In 25 pure metals the vacancy's energy was 0.3 eV from the measured one on average and up to 1.1 eV off; no alloy or metallic compound was checked, and of magnetic compounds only two oxides, whose O vacancies were 0.3 and 0.9 eV too high."}, "notes": ["It is in a supercell of 54 atoms that repeats every 12.7 Å.", "In the compound the chemical potential of Bi is at most its element's, and wherever it is lower, the vacancy costs less by as much.", "The values leave out spin–orbit coupling.", "The remaining notes are on the crystal's structure and ground state.", "A real form can lie above another if it is made at high pressure or temperature. DFT can also misrank two forms, as r²SCAN puts rutile above anatase, and hcp Co above bcc."], "structure": {"cell": {"a": 5.983}, "sites": [["Sc", "4a", 0, 0, 0], ["Bi", "4b", 0.5, 0.5, 0.5]], "relaxed_in": "r²SCAN+rVV10", "starting_structure": "a calculated one from the Materials Project"}, "values": {"formation_energy_with_its_atom_put_in_its_element_eV": 3.2, "the_same_with_no_atom_moved_eV": 3.24, "element_as": "rhombohedral Bi (space group R-3m)", "change_of_net_moment_muB": 0.0}, "ground_state": {"method": "r²SCAN+rVV10", "program": "dft", "energy_above_hull_meV_per_atom": 6, "magnetic_order": "none"}, "notes_on_the_results": {"notes": ["Relaxing moves the nearest atoms: 6 Sc by 0.02 Å outwards.", "A learned potential (PET-OMat) gave DFT its first guess, and found no other low minimum by pushing the atoms around this vacancy.", "The remaining notes are on the crystal's structure and ground state.", "The crystal lies 6 meV per atom above another structure of this formula, one from our own calculations in space group P6_3/mmc.", "Spin–orbit coupling takes the ground state's density of states at the Fermi level from 0.16 to 0.19 per eV per atom."]}, "run_times": {"this_property": ["The learned potential PET-OMat, relaxations of a supercell with a vacancy (53 atoms, 1 defect position): 33 s on 16 vCPUs (AMD EPYC).", "r²SCAN+rVV10 relaxation in a fixed cell, 2 runs (16 k-points): 18 s (54 atoms, 3 steps) and 21 s (53 atoms, 4 steps) on 16 vCPUs (AMD EPYC).", "r²SCAN+rVV10 single point, 4 runs (53 atoms): from 11 s (16 k-points) to 56 s (5×5×5 k-mesh) on 16 vCPUs (AMD EPYC), summing to 2.0 min.", "r²SCAN+rVV10 single point, 2 runs (2 atoms): 5 s (432 k-points) and 7 s (15×15×15 k-mesh) on 4 vCPUs (AMD EPYC).", "Together these used 52 vCPU-minutes.", "Its runs, timed or not, include those on the perfect crystal, but not any shared ones behind its element's energy."]}}